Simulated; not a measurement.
{"formula": "NiTa2O6", "space_group": "P4_2/mnm", "property": "sound speeds, the Debye temperature, and rough estimates of the thermal conductivity", "method": {"name": "Christoffel's equation for sound, starting from the crystal as relaxed in r²SCAN+rVV10", "program": "dft", "run_in": "r²SCAN+rVV10", "by_quantity": ["Debye temperature, longitudinal speed of sound, transverse speed of sound: r²SCAN+rVV10, from the elastic constants"], "in_general": "The elastic constants, from strained cells in the ground state's own method, give the speeds and the Debye temperature. Cahill's model gives the conductivity of a glass, and Slack's formula a rough one for the crystal, with no scattering calculated and the anharmonicity guessed from Poisson's ratio. In our test on 51 measured crystals, with r²SCAN's elastic constants, Slack's was typically off by a factor of 2.6, either way. The ground state's own program gives the stresses. Our own scripts fit the elastic constants to them, and apply the published formulas."}, "values": {"longitudinal_sound_speed_of_a_polycrystal_in_km/s": 6.33, "shear_sound_speed_of_a_polycrystal_in_km/s": 3.33, "Debye_mean_of_the_sound_speeds_in_km/s": 3.64, "highest_sound_speed_in_any_direction_in_km/s": 7.1, "lowest_sound_speed_in_any_direction_in_km/s": 2.21, "acoustic_impedance_of_a_polycrystal_in_MRayl": 53.9, "Debye_temperature_from_the_elastic_constants_in_K": 484, "least_lattice_thermal_conductivity_at_300_K_by_Cahill's_model_in_W/(m_K)": 1.2, "lattice_thermal_conductivity_at_300_K_by_Slack's_formula_in_W/(m_K)": 6.5}, "structure": {"cell": {"a": 4.712, "c": 9.071}, "sites": [["Ni", "2a", 0, 0, 0], ["Ta", "4e", 0, 0, 0.3314], ["O", "4f", 0.3084, 0.3084, 0], ["O", "8j", 0.2975, 0.2975, 0.3268]], "relaxed_in": "r²SCAN+rVV10", "starting_structure": "a measured one from the Crystallography Open Database"}, "notes_on_the_results": {"notes": ["Sound, from the elastic constants by the DFT code's r²SCAN+rVV10: in a polycrystal 6.33 km/s lengthwise and 3.33 in shear, from a bulk modulus of 216 GPa, a shear modulus of 94.3 GPa and a density of 8.52 g/cm³. Its acoustic impedance is 53.9 MRayl.", "The three waves' speeds in km/s are 5.63, 4.86 and 3.29 along a; 6.89, 3.29 and 3.29 along c. Over all directions they range from 2.21 to 7.10.", "Debye temperature: 484 K, from a mean speed of 3.64 km/s, which is over the single crystal's directions and weights the slowest waves most.", "Cahill's model gives 1.20 W/(m K) at 300 K for the conductivity that its lattice would have as a glass, which is roughly the least that it could have.", "Slack's formula gives 6.5 W/(m K) at 300 K, for 18 atoms in the primitive cell and a Grüneisen parameter of 1.83, which is only guessed from Poisson's ratio, 0.31. No scattering of phonons was calculated."]}, "run_times": {"this_calculation": ["r²SCAN+rVV10 relaxation in a fixed cell for the elastic constants, 7 runs (36 atoms, 54 k-points, spin-polarised): from 2.1 min (6 steps) to 11 min (16 steps) on 16 vCPUs, summing to 33 min."]}}